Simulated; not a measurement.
{"formula": "FeCrO3", "space_group": "R-3", "property": "phonon spectrum", "method": {"name": "harmonic phonons by finite displacements in r²SCAN+U", "program": "The DFT code for the forces and phonopy 4.13 for the interpolation, with our own scripts for the force constants and sums", "known_error": "In our tests of r²SCAN on magnetic insulators, mostly with a U, the highest optical frequency at Γ, without any longitudinal shift, was typically 1% from the measured one and at worst 35% (17 crystals), and the entropy, which lacks the spins' part, up to 22% too low (4)."}, "notes": ["The force constants are from frozen waves at 4 distinct wavevectors, on a superlattice that is at least 10 Å across.", "The LO–TO splitting is from Born charges and ε∞ found by perturbation theory with PBEsol+U, on the crystal as relaxed in PBEsol+U, with a U of 2.8 eV on Cr and 3.5 eV on Fe, so the longitudinal modes and the highest frequency are less sure than the rest.", "The sums over the modes are given whether or not the crystal survives to each temperature, and leave out anharmonicity, thermal expansion and the spins' part.", "The forces are those of its calculated ferrimagnetic order at 0 K.", "An instability between the calculated wavevectors could be missed, as could a weak one to a uniform strain.", "The Debye temperature is that of a Debye spectrum with the same mean frequency, and can lie far from the usual one, which rests on the sound waves.", "The dispersion's lines are in the reciprocal axes of the conventional cell, and run from Γ up to the wave that doubles the primitive cell. A point with * is interpolated, which is least sure for the lowest branches, and can make a real mode imaginary. At ζ = 0 the longitudinal modes have their shift for that direction.", "Wavevectors q are in the reciprocal axes of the conventional cell.", "The remaining notes are on the crystal's structure and ground state.", "In our tests on oxides, the gap in r²SCAN with a U missed measured ones by 0.5 eV on average, and was about as often too wide as too narrow.", "r²SCAN+U can choose the wrong magnetic order, or give one to a crystal that really has none."], "values": {"has_imaginary_modes": false, "highest_frequency_cm-1": 678, "optical_frequencies_at_gamma_cm-1": [192, 244, 244, 258, 258, 279, 299, 308, 308, 378, 378, 387, 387, 417, 429, 470, 470, 473, 473, 506, 511, 561, 561, 602, 602, 608, 670], "frequencies_at_zone_boundary_cm-1": {"q = (1/2, 0, 1/2)": [141, 150, 155, 160, 198, 230, 263, 265, 286, 294, 318, 325, 349, 365, 383, 385, 402, 430, 457, 467, 478, 510, 524, 529, 544, 563, 639, 645, 665, 665], "q = (0, 0, 3/2)": [142, 142, 164, 164, 175, 237, 254, 285, 304, 304, 308, 308, 371, 371, 387, 387, 407, 408, 466, 466, 481, 481, 543, 565, 565, 584, 594, 594, 671, 673], "q = (0, 1/2, 1)": [142, 163, 177, 180, 208, 220, 236, 241, 273, 281, 301, 334, 350, 356, 400, 409, 411, 422, 466, 480, 481, 502, 525, 526, 540, 569, 617, 643, 644, 662]}, "dispersion_cm-1": {"(ζ, 0, 0)": {"ζ = 0": [0, 0, 0, 192, 244, 258, 258, 265, 279, 299, 308, 308, 378, 387, 387, 394, 417, 429, 470, 470, 473, 506, 511, 541, 561, 602, 602, 608, 653, 670], "ζ = 3/4*": [118, 142, 170, 189, 204, 215, 253, 263, 280, 296, 313, 326, 361, 376, 381, 392, 404, 424, 462, 475, 484, 499, 520, 549, 550, 573, 613, 622, 660, 672], "ζ = 3/2": [142, 163, 177, 180, 208, 220, 236, 241, 273, 281, 301, 334, 350, 356, 400, 409, 411, 422, 466, 480, 481, 502, 525, 526, 540, 569, 617, 643, 644, 662]}, "(ζ, ζ, 0)": {"ζ = 0": [0, 0, 0, 192, 244, 258, 258, 265, 279, 299, 308, 308, 378, 387, 387, 394, 417, 429, 470, 470, 473, 506, 511, 541, 561, 602, 602, 608, 653, 670], "ζ = 1/3*": [137, 167, 169, 190, 196, 210, 235, 243, 272, 309, 321, 335, 345, 373, 375, 392, 411, 430, 460, 467, 479, 506, 527, 530, 540, 551, 638, 642, 659, 662], "ζ = 1/2": [142, 163, 177, 180, 208, 220, 236, 241, 273, 281, 301, 334, 350, 356, 400, 409, 411, 422, 466, 480, 481, 502, 525, 526, 540, 569, 617, 643, 644, 662]}, "(0, 0, ζ)": {"ζ = 0": [0, 0, 0, 192, 244, 244, 258, 258, 279, 308, 308, 349, 378, 378, 387, 387, 422, 429, 470, 470, 473, 473, 506, 561, 561, 591, 602, 602, 644, 670], "ζ = 3/4*": [83, 83, 142, 186, 207, 207, 271, 287, 287, 310, 310, 325, 369, 369, 391, 391, 408, 425, 462, 462, 483, 483, 523, 562, 562, 588, 599, 599, 653, 677], "ζ = 3/2": [142, 142, 164, 164, 175, 237, 254, 285, 304, 304, 308, 308, 371, 371, 387, 387, 407, 408, 466, 466, 481, 481, 543, 565, 565, 584, 594, 594, 671, 673]}}, "density_of_states": {"bin_width_cm-1": 40, "percent_of_modes": [0, 0, 1, 4, 9, 6, 8, 8, 5, 10, 8, 8, 7, 9, 3, 5, 8]}, "mean_frequency_cm-1": 392, "mean_frequency_by_element_cm-1": {"Fe": 245, "Cr": 320, "O": 465}, "debye_temperature_of_the_mean_frequency_K": 752, "widest_gap_cm-1": 25, "branch_groups": [{"branches": 18, "range_cm-1": [0, 432], "kinetic_energy_percent": {"O": 40, "Fe": 32, "Cr": 29}}, {"branches": 12, "range_cm-1": [457, 678], "kinetic_energy_percent": {"O": 91}}], "zero_point_energy_meV_per_atom": 72.9, "vibrational_free_energy_meV_per_atom": {"50 K": 73, "100 K": 72, "200 K": 67, "298 K": 54, "600 K": -19, "1000 K": -170}, "vibrational_entropy_J_per_K_mol_atoms": {"50 K": 0.4, "100 K": 2.4, "200 K": 8.9, "298 K": 15.3, "600 K": 30.0, "1000 K": 42.1}, "isochoric_heat_capacity_J_per_K_mol_atoms": {"50 K": 1.2, "100 K": 5.4, "200 K": 13.7, "298 K": 18.4, "600 K": 23.0, "1000 K": 24.2}, "isochoric_specific_heat_at_298_K_J_per_g_K": 0.59, "mean_on_site_force_constant_N_per_m": {"Fe": 235, "Cr": 361, "O": 222}, "rms_displacement_along_one_axis_at_298_K_Å": {"Fe": 0.062, "Cr": 0.054, "O": 0.066}, "rms_displacement_along_one_axis_at_0_K_Å": {"Fe": 0.038, "Cr": 0.035, "O": 0.051}, "rms_displacement_by_axis_at_298_K_Å": {"Fe": {"c": 0.064, "perpendicular to c": 0.061}, "Cr": {"c": 0.056, "perpendicular to c": 0.053}, "O": {"c": 0.07, "perpendicular to c": 0.065}}}, "structure": {"cell": {"a": 5.028, "c": 13.621}, "sites": [["Fe", "6c", 0, 0, 0.1408], ["Cr", "6c", 0, 0, 0.3459], ["O", "18f", 0.0064, 0.3076, 0.252]], "relaxed_in": "r²SCAN+U (U = 2.5 eV on Fe and 1 eV on Cr)", "starting_structure": "a calculated one from the Materials Project"}, "ground_state": {"method": "r²SCAN+U", "program": "dft", "energy_above_hull_meV_per_atom": 5, "magnetic_order": "ferrimagnetic"}, "notes_on_the_results": {"notes": ["The optical frequencies at Γ are without the shift of the longitudinal modes, which takes none above the highest.", "The zone's boundary is listed only where a wave doubles the cell. The softest mode there has 86% of its kinetic energy on Fe, and moves the atoms mostly perpendicular to c. Fe moves furthest."]}, "run_times": {"this_property": ["r²SCAN+U single point (10 atoms, 6×6×6 k-mesh, spin-polarised): 18 s on 4 vCPUs (AMD EPYC).", "r²SCAN+U single point, 47 runs (spin-polarised): from 10 s (10 atoms, 6×6×6 k-mesh) to 33 s (20 atoms, 108 k-points) on 16 vCPUs (AMD EPYC), summing to 20 min.", "PBEsol+U single point, 2 runs (10 atoms, spin-polarised): 6 s (98 k-points) and 13 s (432 k-points) on 4 vCPUs (AMD EPYC).", "PBEsol+U relaxation (10 atoms, 98 k-points, spin-polarised, 5 steps): 9 s on 4 vCPUs (AMD EPYC).", "PBEsol+U single point with band energies (10 atoms, 432 k-points, bands at 94 k-points, spin-polarised): 9 s on 16 vCPUs (AMD EPYC).", "PBEsol+U single point with band energies, 2 runs (10 atoms, 432 k-points, spin-polarised): 9 s (bands at 45 k-points) and 12 s (bands at 60 k-points) on 4 vCPUs (AMD EPYC).", "PBEsol+U DFPT permittivity and Born charges with their ground state (10 atoms, 6×6×6 k-mesh, 6×6×6 k-mesh for the field's response in a reduced basis, 8×8×8 k-mesh for the sum of the electric susceptibility, spin-polarised): 3.0 min on 16 vCPUs (AMD EPYC).", "phonopy, phonon spectrum and thermal properties from given force constants (10 atoms): 7 s on 4 vCPUs (AMD EPYC).", "phonopy, phonon density of states from given force constants (10 atoms): 4 s on 4 vCPUs (AMD EPYC).", "phonopy, phonon dispersion from given force constants (10 atoms): 2 s on 4 vCPUs (AMD EPYC).", "Together these used 6.2 vCPU-hours."]}}